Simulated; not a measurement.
{"formula": "YRu2RhB2", "space_group": "Cmmm", "property": "surface energy and work function", "of": {"face": "(0 0 1)", "terminations": ["YB2, with Ru2Rh at 1.50 Å beneath it as cut", "Ru2Rh, with YB2 at 1.50 Å beneath it as cut"]}, "method": {"name": "r²SCAN on a slab", "program": "dft", "known_error": "In our r²SCAN tests, work functions were 0.2 eV too low on average and up to 0.7 (37 faces of 16 crystals), and five elements' mean surface energies within 21% of measurement; compounds' are untested."}, "notes": ["The surface stress is rough: in our test on one face of a metal, it went from 0.8 to 1.9 N/m with the mesh and the thickness.", "The cut breaks 15.4 Ru–B (2.17 Å), 15.4 Y–Ru (3.11 Å), 7.7 Rh–B (2.22 Å), 7.7 Ru–Ru (3.01 Å), 7.7 Y–Rh (3.15 Å), 3.8 Rh–Rh (3.01 Å) and 3.8 Y–Y (3.01 Å) bonds per nm², for the two new faces together.", "The slab's two sides differ, so its energy and stress are their means, and any pair of numbers is in the order of the terminations.", "The slab is bare and stoichiometric. A learned potential (PET-OMat) chose its cut and starting positions, from which r²SCAN relaxed it, with its middle held. A reconstruction may have been missed, and no other thickness was tried."], "structure": {"cell": {"a": 5.544, "b": 9.396, "c": 3.009}, "sites": [["Y", "2a", 0, 0, 0], ["Ru", "4f", 0.25, 0.25, 0.5], ["Rh", "2c", 0.5, 0, 0.5], ["B", "4i", 0, 0.3266, 0]], "relaxed_in": "r²SCAN", "starting_structure": "a calculated one, made by putting other elements into a structure from the Materials Project or the Crystallography Open Database and relaxing it with the learned potential PET-OMat", "slab": {"atoms": 30, "thickness_A": 15.0, "surface_cell": {"a": 5.45, "b": 5.45, "gamma": 118.9}}}, "values": {"mean_surface_energy_J_per_m2": 2.67, "work_function_eV": [2.16, 4.36], "mean_tensile_surface_stress_averaged_over_directions_N_per_m": -0.8, "outer_atoms_move_out_from_slab_middle_A": [{"Y": 0.05, "B": -0.21}, {"Ru": -0.21, "Rh": -0.24}]}, "ground_state": {"method": "r²SCAN", "program": "dft", "energy_above_hull_meV_per_atom": 4, "magnetic_order": "none"}, "notes_on_the_results": {"notes": ["Another cut of this face gives 2.59 J/m²."]}, "run_times": {"this_property": ["The learned potential PET-OMat, first guess at the structure, which DFT may not use (6 atoms): 13 s on 4 vCPUs (AMD EPYC).", "The learned potential PET-OMat, screening and relaxations of candidate slabs, 3 runs (at most 112 atoms): from 53 s (1 face) to 3.2 min (12 faces) on 16 vCPUs (AMD EPYC), summing to 5.3 min.", "r²SCAN relaxation in a fixed cell, 2 runs (18 atoms, 84 k-points, cell with vacuum, 6 steps): 60 s to 2.1 min each on 4 vCPUs (Intel Xeon 6975P-C).", "r²SCAN relaxation in a fixed cell, 2 runs (cell with vacuum): 47 s (30 atoms, 49 k-points, 6 steps) and 85 s (60 atoms, 28 k-points, 7 steps) on 16 vCPUs (Intel Xeon).", "r²SCAN single point, 5 runs: from 28 s (6 atoms, 2,520 k-points) to 3.9 min (18 atoms, 180 k-points, cell with vacuum) on 4 vCPUs (Intel Xeon), summing to 7.3 min.", "r²SCAN single point, 3 runs: from 31 s (12 atoms, 1,320 k-points) to 2.4 min (60 atoms, 60 k-points, cell with vacuum) on 16 vCPUs (Intel Xeon), summing to 3.6 min.", "Together these used 3.7 vCPU-hours.", "These runs were for 4 cuts of its faces together."]}}